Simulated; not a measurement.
{"formula": "Rb2HgPb", "space_group": "Cmcm", "property": "relaxed structure and formation energy", "method": {"name": "r²SCAN", "program": "our DFT code", "known_error": "On alloys and other crystals with few anions or none in our tests, it missed measured formation enthalpies by 0.05 eV per atom and volumes by 1.5% on average. Its competing phases and elements may have used any of our builds. Put on one zero, their energies agreed within 0.13 meV per atom in nine of ten, but about one magnetic run in fifty ended in another state."}, "notes": ["A learned potential took the relaxation's first steps, and DFT finished it. No distortion of lower symmetry was looked for, except any that an order of spins or orbitals brings, so the crystal may be unstable against one.", "The values with spin–orbit coupling rest on a further run, with no atom moved. All the others leave it out. In our tests on six compounds, our DFT code and VASP differed by 0.01 eV per atom on average in the coupling's effect on the formation energy.", "The hull is built from a list of measured and predicted phases of these elements, in the same method. Most of those were relaxed by a learned potential and then loosely by DFT, which in a few left the potential's cell as it was.", "Without spin–orbit coupling, which lowers free atoms of Tl, Pb, Bi and Po, the cohesive energy is too high.", "Our list of phases has no other structure of this formula, so none was compared.", "Without spin–orbit coupling, the gap in r²SCAN of a compound of Pb, Bi or Po can be far wider than the real one, as it is in PbTe and Bi₂Te₃."], "caution": "Some of these results are doubtful; see the notes after them.", "values": {"formation_energy_eV_per_atom": -0.302, "energy_above_hull_meV_per_atom": 6, "cohesive_energy_eV_per_atom": 1.5, "band_gap_eV": 0.34, "gap_is_direct": false, "least_direct_gap_eV": 0.45, "density_g_per_cm3": 5.59, "volume_Å3_per_atom": 43.0, "magnetic_order": "none", "formation_energy_with_spin_orbit_eV_per_atom": -0.336, "band_gap_with_spin_orbit_eV": 0.44, "least_direct_gap_with_spin_orbit_eV": 0.53, "dimensions_of_bonding": 3, "is_polar": false, "nearest_neighbours_Å": {"Hg–Pb": 2.86, "Rb–Hg": 3.9}, "neighbours": {"Rb": "4 Hg (2 at 3.90 and 2 at 4.40 Å), 4 Pb (2 at 3.90 and 2 at 4.07 Å) and 7 Rb at 3.90 to 4.64 Å", "Hg": "2 Pb at 2.86 Å (180° apart), 2 Hg at 3.52 Å and 8 Rb (4 at 3.90 and 4 at 4.40 Å)", "Pb": "2 Hg at 2.86 Å (76° apart) and 8 Rb (4 at 3.90 and 4 at 4.07 Å)"}, "lowest_mixture_of_other_formulas": [{"formula": "RbHg", "space_group": "P-1", "share_of_atoms": 0.5, "formation_energy_eV_per_atom": -0.25, "structure_is_by_analogy": true}, {"formula": "RbPb", "space_group": "I4_1/acd", "share_of_atoms": 0.5, "formation_energy_eV_per_atom": -0.366, "structure_is_from": "the Materials Project"}], "energy_above_that_mixture_meV_per_atom": 6}, "structure": {"cell": {"a": 11.489, "b": 8.51, "c": 7.037}, "sites": [["Rb", "8g", 0.1697, 0.3381, 0.25], ["Hg", "4a", 0, 0, 0], ["Pb", "4c", 0, 0.7344, 0.25]], "relaxed_in": "r²SCAN", "before_relaxation": {"source": "a calculated one from the Alexandria database", "space_group": "Cmcm", "cell": {"a": 11.558, "b": 8.615, "c": 7.13}, "sites": [["Rb", "8g", 0.173, 0.3412, 0.25], ["Hg", "4a", 0, 0, 0], ["Pb", "4c", 0, 0.7317, 0.25]]}}, "notes_on_the_results": {"notes": ["With a gap as narrow as this crystal's, r²SCAN can put the wrong valley lowest, as it does in Ge.", "The formation energy is relative to bcc Rb, solid Hg and fcc Pb.", "No moments survive from a start with parallel spins.", "The band gap is indirect, from the zone-boundary point k = (1, 0, 0) to Γ. The least direct gap lies at Γ. Here k is in the reciprocal axes of the conventional cell.", "Spin–orbit coupling changes the gap by at most a third, and on average narrows the direct gaps by under a third of the least one, so the bands are taken not to be inverted by it."]}, "run_times": {"relaxation_and_ground_state": ["The learned potential PET-MAD, first guess at the structure, which DFT may not use (8 atoms): 12 s on 4 vCPUs (AMD EPYC).", "Our DFT code, r²SCAN single point, 5 runs (8 atoms): from 7 s (36 k-points) to 25 s (32 k-points, spin-polarised) on 4 vCPUs (Intel Xeon), summing to 76 s.", "Our DFT code, r²SCAN relaxation (8 atoms, 60 k-points, 6 steps): 26 s on 4 vCPUs (Intel Xeon).", "Our DFT code, r²SCAN relaxation (8 atoms, 128 k-points, 4 steps): 8 s on 16 vCPUs (Intel Xeon).", "Our DFT code, r²SCAN single point with band energies (8 atoms, 72 k-points, bands at 84 k-points): 10 s on 16 vCPUs (Intel Xeon).", "Our DFT code, r²SCAN single point with band energies (8 atoms, 72 k-points, bands at 8 k-points): 14 s on 4 vCPUs (Intel Xeon).", "Our DFT code, r²SCAN+SOC single point with band energies, 2 runs (8 atoms, 36 k-points): 6 s (bands at 12 k-points) and 12 s (with a search for the band edges over many further k-points) on 16 vCPUs.", "Together these used 18 vCPU-minutes."]}}